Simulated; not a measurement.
{"formula": "WAl4", "space_group": "Cm", "property": "electric field gradients and quadrupole couplings", "method": {"name": "r²SCAN", "program": "dft", "known_error": "In our tests on 74 crystals, 83 quadrupole couplings of various elements lay typically 10% from the measured ones, and within 25% four times in five, though small ones can be far off."}, "notes": ["The gradients are for atoms at rest. Vzz is the tensor's principal value of largest size. A coupling is the size of eQVzz/h, for the isotope's tabulated quadrupole moment Q (Stone, IAEA, INDC(NDS)-0833, 2021). A site's number counts its element's sites in the structure's order.", "Spin–orbit coupling is left out, which can move the gradients at and beside W. In our tests it moved some heavy elements' by next to nothing, and Bi's in Bi₂Se₃ by over half.", "We haven't compared a gradient at W1 and W2 with measurement, so the known error doesn't cover it."], "caution": "Some of these results are doubtful; see the notes after them.", "structure": {"cell": {"a": 5.242, "b": 17.69, "c": 5.201, "beta": 99.76}, "sites": [["W", "2a", 0, 0, 0], ["W", "4b", 0.1609, 0.3634, 0.6635], ["Al", "2a", 0.4861, 0, 0.8404], ["Al", "2a", 0.8431, 0, 0.4791], ["Al", "4b", 0.1749, 0.1181, 0.7761], ["Al", "4b", 0.2984, 0.234, 0.4131], ["Al", "4b", 0.3167, 0.3753, 0.1874], ["Al", "4b", 0.336, 0.0769, 0.3028], ["Al", "4b", 0.4674, 0.2497, 0.9214]], "relaxed_in": "r²SCAN", "starting_structure": "a calculated one from the Materials Project"}, "values": {"sites": {"W1": {"Vzz_1e21_V_per_m2": 5.89, "asymmetry": 0.4}, "W2": {"Vzz_1e21_V_per_m2": -9.4, "asymmetry": 0.43}, "Al1": {"Vzz_1e21_V_per_m2": 3.41, "asymmetry": 0.43, "Vzz_axis": "at 79° to its shortest bond (to Al)", "isotope": "27Al", "quadrupole_coupling_size_MHz": 12.1, "highest_NQR_line_MHz": 3.51}, "Al2": {"Vzz_1e21_V_per_m2": 3.41, "asymmetry": 0.73, "Vzz_axis": "at 85° to its shortest bond (to Al)", "isotope": "27Al", "quadrupole_coupling_size_MHz": 12.1, "highest_NQR_line_MHz": 3.35}, "Al3": {"Vzz_1e21_V_per_m2": 4.32, "asymmetry": 0.57, "Vzz_axis": "at 89° to its shortest bond (to W)", "isotope": "27Al", "quadrupole_coupling_size_MHz": 15.3, "highest_NQR_line_MHz": 4.35}, "Al4": {"Vzz_1e21_V_per_m2": -2.92, "asymmetry": 0.92, "Vzz_axis": "at 79° to its shortest bond (to Al)", "isotope": "27Al", "quadrupole_coupling_size_MHz": 10.3, "highest_NQR_line_MHz": 2.77}, "Al5": {"Vzz_1e21_V_per_m2": 3.5, "asymmetry": 0.95, "Vzz_axis": "at 84° to its shortest bond (to W)", "isotope": "27Al", "quadrupole_coupling_size_MHz": 12.4, "highest_NQR_line_MHz": 3.31}, "Al6": {"Vzz_1e21_V_per_m2": -6.43, "asymmetry": 0.17, "Vzz_axis": "towards a neighbouring W", "isotope": "27Al", "quadrupole_coupling_size_MHz": 22.8, "highest_NQR_line_MHz": 6.8}, "Al7": {"Vzz_1e21_V_per_m2": -2.32, "asymmetry": 0.36, "Vzz_axis": "at 58° to its shortest bond (to Al)", "isotope": "27Al", "quadrupole_coupling_size_MHz": 8.24, "highest_NQR_line_MHz": 2.41}}}, "ground_state": {"method": "r²SCAN", "program": "dft", "energy_above_hull_meV_per_atom": 34, "magnetic_order": "none"}, "notes_on_the_results": {"notes": ["By Löwdin's projections, Al3's p orbital along the axis of Vzz holds 0.57 electrons, and the two across it 0.78 each on average; Al5's p orbital along the axis of Vzz holds 0.59 electrons, and the two across it 0.76 each on average; Al6's p orbital along the axis of Vzz holds 0.86 electrons, and the two across it 0.58 each on average. These counts move charge from anions to cations, so they compare only between sites with like neighbours, and to about 0.03 electron. They can explain a change of tens of percent in a gradient, but no smaller one.", "At W1 and W2, a coarser mesh of k-points may change the gradient by up to a quarter, or by 0.04 × 10²¹ V/m² where it is small.", "Where the asymmetry is near 1, Vzz's sign and axis say little."]}, "run_times": {"this_property": ["r²SCAN single point with electric field gradients, 2 runs (15 atoms): 13 s (800 k-points) and 16 s (400 k-points) on 16 vCPUs (AMD EPYC).", "r²SCAN single point (15 atoms, 400 k-points): 25 s on 16 vCPUs (AMD EPYC).", "Together these used 14 vCPU-minutes."]}}